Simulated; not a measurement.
{"formula": "PaOBr", "space_group": "R-3m", "property": "orbital make-up of the electronic states", "method": {"name": "r²SCAN+rVV10, with Löwdin's projections of the states", "program": "our DFT code", "known_error": "In our tests on 61 crystals, our DFT code and VASP agreed within 0.05 eV on a centre and 1 point on a share nine times in ten, but another choice of orbitals often changes a share by 10 to 60% of itself, and typically moves a centre by 0.1 eV, or by 0.3 for an early metal's d and 0.7 for a metal's p."}, "notes": ["Our DFT code projects the states on free atoms' orbitals, made orthogonal by Löwdin's method, and our own script averages over energy, so counts and shares are approximate.", "A shell's centre is the mean energy of the middle 80% of its filled states, over all its element's atoms, and its marks are the means around their 10% and 90% points. Its count includes its share of the bonds, so a formally empty shell has one too.", "What a shell has below the lowest energy that is counted, as in the 2s bands of N, O and F, is left out, so its count can be short.", "Energies are from the valence-band top, and states are counted down to −12 eV. A shell may have gaps between its marks, so its centre is a mean and needn't be a level. Weight in a distant band can pull a mark far out, and the centre too.", "In reality the 5f states of Pa are much changed by spin–orbit coupling and by correlation, which are left out, so their figures are only a rough guide.", "The shares of the highest filled and the lowest empty state are means over any states that are degenerate with them. Those within 0.3 eV can differ, since a flatter band nearby can outweigh that state.", "The rest of the states lies in shells that aren't named, such as most elements' outer s, or in no orbital, as between the atoms. Most metals' empty p shells aren't projected on, so their neighbours' counts and shares take in part of that weight.", "The d shell of Pa is wide enough to take in part of the neighbours' states, so its weight in the filled states can be too high.", "These states are calculated without spin–orbit coupling, which would split Br 4p.", "The remaining notes are on the crystal's structure and ground state.", "Few compounds of Pa have been made, so a missing competing phase is likelier than usual.", "A partly filled 5f shell has several states in r²SCAN, and a calculation can end in one that is up to 0.1 eV per atom above the lowest, with another gap and another ranking of the magnetic orders.", "r²SCAN puts the filled 5f levels of protactinium too high and the empty ones too low, so the real gap may be much wider than r²SCAN's, as it was by 1.5 to 2 eV in our tests of three dioxides.", "r²SCAN+rVV10 can choose the wrong magnetic order, or give one to a crystal that really has none."], "caution": "The crystal's structure or ground state is in some doubt; see the notes after the results.", "values": {"filled_shells": {"Pa 6d": {"electrons_per_atom": 1.8, "centre_eV": -5.0, "lower_mark_eV": -7.4, "upper_mark_eV": -0.5}, "Pa 5f": {"electrons_per_atom": 1.8, "centre_eV": -1.44, "lower_mark_eV": -6.3, "upper_mark_eV": -0.1}, "O 2p": {"electrons_per_atom": 4.5, "centre_eV": -6.53, "lower_mark_eV": -7.5, "upper_mark_eV": -5.0}, "Br 4p": {"electrons_per_atom": 5.2, "centre_eV": -4.82, "lower_mark_eV": -6.0, "upper_mark_eV": -4.2}}, "shares_within_0.3_eV_of_the_valence_band_top_percent": {"Pa 5f": 86, "Pa 6d": 10, "Br 4p": 2, "O 2p": 1, "the rest": 1}, "shares_within_0.3_eV_of_the_conduction_band_bottom_percent": {"Pa 5f": 84, "Pa 6d": 10, "Br 4p": 2, "O 2p": 1, "the rest": 2}, "shares_of_the_highest_filled_state_percent": {"Pa 5f": 77, "Pa 6d": 16, "Br 4p": 3, "O 2p": 2, "the rest": 2}, "shares_of_the_lowest_empty_state_percent": {"Pa 5f": 90, "Pa 6d": 4, "O 2p": 2, "Br 4p": 2, "the rest": 2}}, "structure": {"cell": {"a": 3.927, "c": 29.987}, "sites": [["Pa", "6c", 0, 0, 0.2119], ["O", "6c", 0, 0, 0.1321], ["Br", "6c", 0, 0, 0.3856]], "relaxed_in": "r²SCAN+rVV10", "starting_structure": "a calculated one from the Alexandria database"}, "ground_state": {"method": "r²SCAN+rVV10", "program": "our DFT code", "energy_above_hull_meV_per_atom": 12, "magnetic_order": "antiferromagnetic"}, "notes_on_the_results": {"notes": ["The remaining notes are on the crystal's structure and ground state.", "Learned potentials relaxed some other structures of this formula and put them higher, and DFT didn't calculate them, so one may still be lower.", "The ground state's moments on protactinium are the spins alone, without the orbital moments that spin–orbit coupling brings. The real moments on protactinium, and their order, may be quite different, or they may vanish.", "In its magnetic order, a distortion strains the crystal by up to 0.5% and shifts atoms by up to 0.06 Å, which is averaged out in the structure that is given."]}, "run_times": {"this_property": ["Our DFT code, r²SCAN+rVV10 single point with density of states (24 atoms, 8×8×8 k-mesh, 15×15×15 k-mesh for the density of states, spin-polarised): 7.0 min on 16 vCPUs (AMD EPYC)."]}}